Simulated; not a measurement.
{"formula": "CsHfHTe2", "space_group": "P2_1/m", "property": "electric field gradients and quadrupole couplings", "method": {"name": "r²SCAN+rVV10", "program": "dft", "known_error": "In our tests on 74 crystals, 83 quadrupole couplings of various elements lay typically 10% from the measured ones, and within 25% four times in five, though small ones can be far off."}, "notes": ["The gradients are for atoms at rest. Vzz is the tensor's principal value of largest size. A coupling is the size of eQVzz/h, for the isotope's tabulated quadrupole moment Q (Stone, IAEA, INDC(NDS)-0833, 2021). A site's number counts its element's sites in the structure's order.", "Spin–orbit coupling is left out, which can move the gradients at and beside Hf and Te. In our tests it moved some heavy elements' by next to nothing, and Bi's in Bi₂Se₃ by over half.", "Our tests had no ²H.", "The remaining notes are on the crystal's structure and ground state.", "Without spin–orbit coupling, a narrow gap in r²SCAN+rVV10 of a compound of Sb, Te, Hg or Tl can be too wide as well as too narrow.", "With spin–orbit coupling a gap in r²SCAN+rVV10 is usually too narrow, so it needn't be nearer the real one than the gap without."], "caution": "Some of these results are doubtful; see the notes after them.", "values": {"sites": {"Cs": {"Vzz_1e21_V_per_m2": -5.92, "asymmetry": 0.58, "Vzz_axis": "at 47° to the line to its nearest atom, an H", "isotope": "133Cs", "quadrupole_coupling_size_MHz": 0.491, "highest_NQR_line_MHz": 0.102}, "Hf": {"Vzz_1e21_V_per_m2": -20.6, "asymmetry": 0.18, "isotope": "177Hf", "quadrupole_coupling_size_MHz": 1680, "highest_NQR_line_MHz": 359}, "H": {"Vzz_1e21_V_per_m2": 0.8, "asymmetry": 0.15, "isotope": "2H", "quadrupole_coupling_size_MHz": 0.055, "highest_NQR_line_MHz": 0.043}, "Te1": {"Vzz_1e21_V_per_m2": -2.82, "asymmetry": 0.99}, "Te2": {"Vzz_1e21_V_per_m2": 5.17, "asymmetry": 0.86}}}, "structure": {"cell": {"a": 7.908, "b": 4.122, "c": 10.139, "beta": 107.83}, "sites": [["Cs", "2e", 0.1583, 0.25, 0.303], ["Hf", "2e", 0.3447, 0.25, 0.8346], ["H", "2e", 0.0972, 0.25, 0.7816], ["Te", "2e", 0.6674, 0.25, 0.3604], ["Te", "2e", 0.724, 0.25, 0.9818]], "relaxed_in": "r²SCAN+rVV10", "starting_structure": "a calculated one from the Alexandria database"}, "ground_state": {"method": "r²SCAN+rVV10", "program": "dft", "energy_above_hull_meV_per_atom": 41, "magnetic_order": "none"}, "notes_on_the_results": {"notes": ["Where the asymmetry is near 1, Vzz's sign and axis say little."]}, "run_times": {"this_property": ["r²SCAN+rVV10 single point with electric field gradients (10 atoms, 120 k-points): 39 s on 4 vCPUs (Intel Xeon)."]}}